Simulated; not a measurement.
{"formula": "Zr2PdAl3", "space_group": "R-3m", "property": "relaxed structure and formation energy", "method": {"name": "r²SCAN", "program": "dft", "known_error": "On alloys and other crystals with few anions or none in our tests, it missed measured formation enthalpies by 0.05 eV per atom and volumes by 1.5% on average. Its competing phases and elements may have used one too. Put on one zero, their energies agreed within 0.13 meV per atom in nine of ten, but about one magnetic run in fifty ended in another state."}, "notes": ["A learned potential took the relaxation's first steps, and DFT finished it. No distortion of lower symmetry was looked for, except any that an order of spins or orbitals brings, so the crystal may be unstable against one.", "The hull is built from a list of measured and predicted phases of these elements, in the same method. Most of those were relaxed by a learned potential and then loosely by DFT, which in a few left the potential's cell as it was.", "In our tests the cohesive energies of 22 transition metals missed by 0.4 eV per atom on average, and a compound carries its elements' errors in proportion.", "The states at the Fermi level are averaged over about 0.1 eV.", "The formation energy is relative to ω-Zr (lower in r²SCAN than its usual form), fcc Pd (ferromagnetic in r²SCAN, unlike the real metal; the moments lower that metal by about 10 meV per Pd atom) and fcc Al.", "r²SCAN can give a metal moments that are too large, or that the real one lacks, and can choose the wrong order."], "caution": "Some of these results are doubtful; see the notes after them.", "values": {"formation_energy_eV_per_atom": -0.752, "energy_above_hull_meV_per_atom": 0, "cohesive_energy_eV_per_atom": 5.13, "band_gap_eV": 0.0, "states_at_fermi_level_per_eV_per_atom": 0.51, "unenhanced_sommerfeld_coefficient_mJ_per_K2_per_mol_of_atoms": 1.21, "density_g_per_cm3": 5.89, "volume_Å3_per_atom": 17.38, "magnetic_order": "ferromagnetic", "kind_of_order_is_decided_in_this_method": true, "net_moment_μB_per_formula_unit": 1.75, "dimensions_of_bonding": 3, "is_polar": false, "nearest_neighbours_Å": {"Pd–Al": 2.6, "Zr–Al": 3.07}, "neighbours": {"Zr": "9 Al (3 at 3.07 and 6 at 3.09 Å), 4 Zr (1 at 3.08 and 3 at 3.29 Å) and 3 Pd at 3.14 Å", "Pd": "6 Al at 2.60 Å and 6 Zr at 3.14 Å [icosahedron]", "Al": "2 Pd at 2.60 Å, 4 Al at 2.68 Å and 6 Zr (2 at 3.07 and 4 at 3.09 Å) [icosahedron]"}, "lowest_mixture_of_other_formulas": [{"formula": "Zr6Pd7Al16", "space_group": "Fm-3m", "share_of_atoms": 0.396, "formation_energy_eV_per_atom": -0.799, "structure_is_from": "the Materials Project"}, {"formula": "Zr6Al7", "space_group": "R-3m", "share_of_atoms": 0.391, "formation_energy_eV_per_atom": -0.558, "structure_is_by_analogy": true}, {"formula": "ZrPdAl", "space_group": "P-62c", "share_of_atoms": 0.213, "formation_energy_eV_per_atom": -0.801, "structure_is_by_analogy": true}], "energy_above_that_mixture_meV_per_atom": -47}, "structure": {"cell": {"a": 5.361, "c": 12.569}, "sites": [["Zr", "6c", 0, 0, 0.3775], ["Pd", "3a", 0, 0, 0], ["Al", "9d", 0.5, 0, 0.5]], "relaxed_in": "r²SCAN", "before_relaxation": {"source": "a guess, made by putting other elements into another crystal's structure, and relaxing or resizing it with learned potentials", "space_group": "R-3m", "cell": {"a": 5.319, "c": 12.61}, "sites": [["Zr", "6c", 0, 0, 0.3741], ["Pd", "3a", 0, 0, 0], ["Al", "9d", 0.5, 0, 0.5]]}}, "notes_on_the_results": {"notes": ["Another structure of this formula, one built by analogy with a form of Hf₂PdAl₃, in space group P6_3/mmc, lies 4 meV per atom below the crystal, which counts as a tie, and has nearly the same volume.", "The relaxed crystal is itself among the listed phases, one built by analogy with a form of Hf₂CuAl₃."]}, "run_times": {"relaxation_and_ground_state": ["The learned potential PET-MAD, first guess at the structure, which DFT may not use (6 atoms): 10 s on 4 vCPUs (Intel Xeon).", "r²SCAN single point, 8 runs: from 7 s (6 atoms, 7×7×7 k-mesh, light settings) to 19 s (6 atoms, 1,024 k-points, spin-polarised) on 4 vCPUs (AMD EPYC), summing to 93 s.", "r²SCAN single point, 7 runs (spin-polarised): from 11 s (12 atoms, 200 k-points, light settings) to 26 s (24 atoms, 256 k-points) on 16 vCPUs (AMD EPYC), summing to 2.0 min.", "r²SCAN relaxation, 4 runs (spin-polarised, 5 steps): from 8 s (6 atoms, 7×7×7 k-mesh) to 28 s (24 atoms, 98 k-points) on 16 vCPUs (AMD EPYC), summing to 73 s.", "r²SCAN single point (12 atoms, 200 k-points, spin-polarised, light settings): 28 s on 4 vCPUs (AMD EPYC).", "r²SCAN single point, 2 runs (12 atoms, spin-polarised, light settings): 21 s (200 k-points) and 23 s (216 k-points) on 16 vCPUs (AMD EPYC).", "r²SCAN single point with band energies (6 atoms, 1,024 k-points, bands at 247 k-points, spin-polarised): 16 s on 16 vCPUs (AMD EPYC).", "Together these used 77 vCPU-minutes."]}}